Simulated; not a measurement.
{"formula": "KGaSnSe4", "space_group": "I222", "property": "relaxed structure and ground state", "method": {"name": "AM05", "program": "VASP 6.6.1", "in_general": "The crystal is relaxed with density functional theory in VASP, a plane-wave PAW code, using AM05, a GGA functional, with spin. DFT starts from a learned potential's guess (PET-MAD or PET-OMat) where that lies near the starting structure, and from the starting structure too where the guess goes far. A few collinear magnetic orders are tried wherever a moment survives, and the relaxation keeps the starting symmetry unless such an order lowers it. All this is at 0 K, for perfectly ordered crystals, without zero-point energy, spin–orbit coupling, a Hubbard U or long-range dispersion forces. VASP gives the energies, forces and stresses, and our own optimiser moves the atoms and the cell, with the stress corrected for the finite cutoff.", "caveats": ["The real crystal is tetragonal, of the TlSe type, with Ga and Sn mixed on one site and half its K sites empty. This is an ordered model of it, in I222."]}, "structure": {"cell": {"a": 6.446, "b": 8.459, "c": 8.422}, "sites": [["K", "2a", 0, 0, 0], ["Ga", "2c", 0, 0, 0.5], ["Sn", "2d", 0, 0.5, 0], ["Se", "8k", 0.2371, 0.1607, 0.6566]], "relaxed_in": "AM05", "starting_structure": "a guess, made by ordering the partly filled sites of an entry of the Crystallography Open Database", "before_relaxation": {"space_group": "I222", "cell": {"a": 6.403, "b": 8.186, "c": 8.186}, "sites": [["K", "2a", 0, 0, 0], ["Ga", "2c", 0, 0, 0.5], ["Sn", "2d", 0, 0.5, 0], ["Se", "8k", 0.235, 0.1625, 0.6625]]}}, "values": {"volume_Å3_per_atom": 32.8, "density_g_per_cm3": 3.93, "formation_energy_eV_per_atom": -0.703, "band_gap_eV": 1.77, "least_direct_gap_eV": 1.77, "magnetic_order": "none"}, "notes_on_the_results": {"notes": ["Relaxed KGaSnSe₄: space group I222, 7 atoms in the primitive cell, 32.80 Å³ per atom, 3.93 g/cm³", "Neighbours: K has 8 Se (4 at 3.54 and 4 at 3.58 Å). Ga has 4 Se at 2.43 Å [GaSe₄ tetrahedron, angles 102 to 114°]. Sn has 4 Se at 2.54 Å [SnSe₄ tetrahedron, angles 96 to 117°]. Se has 1 Ga at 2.43 Å, 1 Sn at 2.54 Å (Ga–Se–Sn 81°) and 2 K at 3.54 and 3.58 Å. The shortest Ga–Sn distance is 3.22 Å.", "Formation energy: −0.703 eV per atom, from bcc K (space group Im-3m), α-Ga (space group Cmce), grey Sn (space group Fd-3m) and trigonal Se (space group P3_121).", "Magnetism: no moments survive from a start with parallel spins.", "Band gap (AM05): 1.77 eV, direct, at the zone-boundary point k = (0, 1, 0). Here k is in the reciprocal axes of the conventional cell."]}, "run_times": {"this_calculation": ["The learned potential PET-MAD, first guess at the structure, which DFT may not use (7 atoms): 12 s on 4 vCPUs (AMD EPYC).", "VASP, AM05 single point, 2 runs (7 atoms): 40 s (96 k-points) and 43 s (3×3×3 k-mesh, spin-polarised, light settings) on 16 vCPUs.", "The learned potential PET-OMat, finite-difference Hessian to precondition DFT's relaxation (7 atoms): 11 s on 4 vCPUs (AMD EPYC).", "VASP, AM05 relaxation (7 atoms, 3×3×3 k-mesh, 4 steps): 68 s on 16 vCPUs (Intel Xeon).", "VASP, AM05 single point with band energies (7 atoms, 45 k-points, bands at 55 k-points): 57 s on 16 vCPUs (AMD EPYC).", "Together these used 57 vCPU-minutes."]}}